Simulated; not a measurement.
{"formula": "Ag2TiTe3", "space_group": "C2/m", "property": "Bader charges", "method": {"name": "r²SCAN+rVV10, with Bader's analysis of the density", "program": "our DFT code", "known_error": "In our tests on over 100 crystals, our DFT code's and VASP's mean charges of an element differed by 0.01 e in the median, and by about 0.3 e at most, in perchlorates, where our DFT code's match a calculation with all the electrons."}, "notes": ["Sites are numbered by element in the order of the structure's list, and are given only where an element's atoms differ by 0.05 e or more.", "A Bader charge is not an oxidation state: in a salt it's usually smaller, and in an alloy it also counts how the atoms share the space.", "Our own script averages the atoms' charges, and gives any maximum of the density on a bond between two like atoms of a non-metal or metalloid to those atoms.", "The values leave out spin–orbit coupling.", "The remaining notes are on the crystal's structure and ground state.", "r²SCAN+rVV10 puts Cu's and Ag's filled d levels too high, so such a compound's gap is typically 0.6 to 1.1 eV too narrow, and can close."], "structure": {"cell": {"a": 20.649, "b": 4.11, "c": 7.399, "beta": 90.65}, "sites": [["Ag", "4i", 0.0352, 0, 0.1626], ["Ag", "4i", 0.2924, 0, 0.5467], ["Ti", "4i", 0.3526, 0, 0.9293], ["Te", "4i", 0.1026, 0, 0.8431], ["Te", "4i", 0.2409, 0, 0.191], ["Te", "4i", 0.4216, 0, 0.6256]], "relaxed_in": "r²SCAN+rVV10", "starting_structure": "a calculated one, made by putting other elements into a structure from the Materials Project or the Crystallography Open Database and relaxing it with the learned potential PET-OMat"}, "values": {"mean_charges_e": {"Ag": 0.07, "Ti": 1.5, "Te": -0.55}, "charges_of_unlike_sites_e": {"Ag1": 0.04, "Ag2": 0.1, "Te1": -0.61, "Te2": -0.62, "Te3": -0.42}, "mean_basin_volumes_Å3": {"Ag": 21.2, "Ti": 11.5, "Te": 34.3}}, "ground_state": {"method": "r²SCAN+rVV10", "program": "our DFT code", "energy_above_hull_meV_per_atom": 42, "magnetic_order": "none"}, "run_times": {"this_property": ["Our DFT code, r²SCAN+rVV10 single point with Bader charges (12 atoms, 135 k-points): 21 s on 16 vCPUs (AMD EPYC)."]}}